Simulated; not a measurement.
{"formula": "Ti3Se4", "space_group": "C2/m", "property": "orbital make-up of the electronic states", "method": {"name": "r²SCAN, with Löwdin's projections of the states", "program": "our DFT code", "known_error": "In our tests on 61 crystals, our DFT code and VASP agreed within 0.05 eV on a centre and 1 point on a share nine times in ten, but another choice of orbitals often changes a share by 10 to 60% of itself, and typically moves a centre by 0.1 eV, or by 0.3 for an early metal's d and 0.7 for a metal's p."}, "notes": ["Our DFT code projects the states on free atoms' orbitals, made orthogonal by Löwdin's method, and our own script averages over energy, so counts and shares are approximate.", "A shell's centre is the mean energy of the middle 80% of its filled states, over all its element's atoms, and its marks are the means around their 10% and 90% points. Its count includes its share of the bonds, so a formally empty shell has one too.", "Energies are from the Fermi level, and states are counted down to −17 eV. A shell may have gaps between its marks, so its centre is a mean and needn't be a level. Weight in a distant band can pull a mark far out, and the centre too.", "Densities of states are of both spins, and are converged to about 5%, except beside narrow peaks and in dips. Those at the Fermi level are averaged over about 0.1 eV, so beside a steep edge they take in its tail.", "The rest of the states lies in shells that aren't named, such as most elements' outer s, or in no orbital, as between the atoms. Most metals' empty p shells aren't projected on, so their neighbours' counts and shares take in part of that weight.", "These states are calculated without spin–orbit coupling, which would split Se 4p.", "The remaining notes are on the crystal's structure and ground state.", "A real form can lie above another if it is made at high pressure or temperature. DFT can also misrank two forms, as r²SCAN puts rutile above anatase, and hcp Co above bcc.", "Without a U, r²SCAN can turn an insulating sulfide or selenide with moments into a metal, as r²SCAN did GaV₄S₈ in our tests, though most such metals had no gap in HSE06 either.", "r²SCAN can give a metal moments that are too large, or that the real one lacks, and can choose the wrong order."], "caution": "The crystal's structure or ground state is in some doubt; see the notes after the results.", "values": {"filled_shells": {"Ti 3d": {"electrons_per_atom": 2.8, "centre_eV": -2.49, "lower_mark_eV": -6.7, "upper_mark_eV": -0.3}, "Se 4p": {"electrons_per_atom": 4.6, "centre_eV": -4.04, "lower_mark_eV": -5.8, "upper_mark_eV": -2.5}}, "states_at_the_fermi_level_per_eV_per_atom": 0.4, "mean_states_per_eV_per_atom_in_ranges_from_the_fermi_level": {"−1.5 to 0 eV": 0.38, "−0.3 to 0 eV": 0.4, "0 to 0.3 eV": 0.61, "0 to 1.5 eV": 1.01}, "shares_at_the_fermi_level_percent": {"Ti 3d": 87, "Se 4p": 10, "the rest": 4}, "states_at_the_fermi_level_per_eV_per_atom_of_its_element": {"Ti 3d": 0.82, "Se 4p": 0.068}}, "structure": {"cell": {"a": 13.639, "b": 3.615, "c": 6.459, "beta": 117.57}, "sites": [["Ti", "2a", 0, 0, 0], ["Ti", "4i", 0.2523, 0, 0.2944], ["Se", "4i", 0.1133, 0, 0.4523], ["Se", "4i", 0.3656, 0, 0.0291]], "relaxed_in": "r²SCAN", "starting_structure": "a calculated one from the Materials Project"}, "ground_state": {"method": "r²SCAN", "program": "our DFT code", "energy_above_hull_meV_per_atom": 10, "magnetic_order": "antiferromagnetic", "kind_of_order_is_decided_in_this_method": false}, "notes_on_the_results": {"notes": ["Within 1.5 eV of the Fermi level the density of states, per eV and atom and averaged over about 0.1 eV, is highest (1.29) at +0.80 eV. Within 1.5 eV of the Fermi level it is lowest (0.011) at −1.30 eV.", "The remaining notes are on the crystal's structure and ground state.", "The crystal lies 10 meV per atom above another structure of this formula, one from the Materials Project in space group P6_3/m.", "The magnetic order is undecided, since the lowest states are too close to rank with confidence."]}, "run_times": {"this_property": ["Our DFT code, r²SCAN single point with density of states (14 atoms, 10×10×10 k-mesh, 19×19×19 k-mesh for the density of states, spin-polarised): 4.3 min on 16 vCPUs (AMD EPYC)."]}}